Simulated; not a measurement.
{"formula": "La3AuIn2", "space_group": "P4/mmm", "property": "electric field gradients and quadrupole couplings", "method": {"name": "r²SCAN", "program": "dft", "known_error": "These runs use the DFT code's usual PAW data, as the ground state did."}, "notes": ["The gradients are for atoms at rest. Vzz is the tensor's principal value of largest size. A coupling is the size of eQVzz/h, for the isotope's tabulated quadrupole moment Q (Stone, IAEA, INDC(NDS)-0833, 2021). A site's number counts its element's sites in the structure's order.", "Spin–orbit coupling is left out, which can move the gradients at and beside Au and In. In our tests it moved some heavy elements' by next to nothing, and Bi's in Bi₂Se₃ by over half.", "The gradients are those of the magnetic state, whose order, uneven filling of the orbitals or slight distortion can give a site a gradient or an asymmetry that the structure's symmetry forbids. Where it makes a site's atoms differ, the largest is given. An NQR line leaves out the hyperfine field of that order, which would split it."], "caution": "Some of these results are doubtful; see the notes after them.", "values": {"sites": {"La1": {"Vzz_1e21_V_per_m2": -6.02, "asymmetry": 0.0, "isotope": "139La", "quadrupole_coupling_size_MHz": 30.0, "highest_NQR_line_MHz": 6.43}, "La2": {"Vzz_1e21_V_per_m2": -2.07, "asymmetry": 0.0, "isotope": "139La", "quadrupole_coupling_size_MHz": 10.3, "highest_NQR_line_MHz": 2.21}, "Au": {"Vzz_1e21_V_per_m2": 4.97, "asymmetry": 0.0, "Vzz_axis": "along c", "isotope": "197Au", "quadrupole_coupling_size_MHz": 65.7, "highest_NQR_line_MHz": 32.9}, "In": {"Vzz_1e21_V_per_m2": -10.8, "asymmetry": 0.0, "isotope": "115In", "quadrupole_coupling_size_MHz": 201, "highest_NQR_line_MHz": 33.5}}}, "structure": {"cell": {"a": 3.74, "c": 12.656}, "sites": [["La", "1a", 0, 0, 0], ["La", "2g", 0, 0, 0.3492], ["Au", "1d", 0.5, 0.5, 0.5], ["In", "2h", 0.5, 0.5, 0.1754]], "relaxed_in": "r²SCAN", "starting_structure": "a calculated one from the Alexandria database"}, "ground_state": {"method": "r²SCAN", "program": "dft", "energy_above_hull_meV_per_atom": 40, "magnetic_order": "ferromagnetic", "kind_of_order_is_decided_in_this_method": false}, "notes_on_the_results": {"notes": ["At Au, a coarser mesh of k-points changes the gradient by 11%.", "By Löwdin's projections in the DFT code, Au's d orbitals hold 9.60 electrons, and dxy + dx²−y² − (dxz + dyz)/2 − dz² is −0.01, with z along the axis of Vzz. These counts move charge from anions to cations, so they compare only between sites with like neighbours, and to about 0.03 electron. A positive imbalance makes Vzz more positive, but uneven p orbitals, which aren't counted, often outweigh it.", "The gradient at Au is less sure than the known error says. Those of linear gold(I) were 11 to 38% too small, and those of square-planar gold(III) up to 1.9 mm/s off, most of all where the measured one is near zero.", "At La1, La2 and In, a coarser mesh of k-points may change the gradient by up to a quarter, or by 0.04 × 10²¹ V/m² where it is small.", "The remaining notes are on the crystal's structure and ground state.", "The magnetic order is undecided, since the lowest states are too close to rank with confidence. DFT often gives a metal weak moments that the real one lacks, so this one's may not be real."]}, "run_times": {"this_property": ["r²SCAN single point with electric field gradients (6 atoms, 2,312 k-points, spin-polarised): 3.7 min on 4 vCPUs (Intel Xeon).", "r²SCAN single point with electric field gradients on a coarser k-mesh as a check (6 atoms, 1,152 k-points, spin-polarised): 1.7 min on 4 vCPUs (Intel Xeon).", "r²SCAN single point (6 atoms, 484 k-points, spin-polarised): 60 s on 4 vCPUs (AMD EPYC).", "Together these used 25 vCPU-minutes."]}}